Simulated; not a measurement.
{"formula": "Ag3PS4", "space_group": "Pmn2_1", "property": "point defect", "of": {"defect": "S vacancy", "site": ["S", "4b", 0.2202, 0.6577, 0.5694]}, "method": {"name": "r²SCAN supercell at one k-point, searched from several starting structures in PBEsol, corrected for its size, and set against HSE06's band edges", "program": "VASP 6.6.1, with our DFT code for the band edges and the permittivity, and pydefect 0.10.1 for the correction", "known_error": "Seven anion vacancies' levels were 0.6 eV from measured ones on average; formation energies were 0.5 eV off for Schottky and Frenkel pairs, nearly all in halides, and a like calculation of neutral oxygen vacancies was 0.8 eV off."}, "notes": ["Charges from +2 to 0 were calculated, in a supercell of 48 atoms whose images lie 9.5 Å apart. There, at one mean-value k-point, away from Γ, VASP relaxed nine defect structures with PBEsol, and then, with r²SCAN, the best at each charge that the defect held. A relaxation stops, often at its first step in the second functional, once it is predicted to gain under 4 meV more in the first or 8 meV in the second, and that gain is counted. One that runs out of steps may have up to 50 meV left. The size correction (after Kumagai and Oba) uses a static permittivity of 8.8 to 9.7 by axis. Of three sites it is on the one that is lowest at a charge of +2, by 0.06 and 0.20 eV in PBEsol. Its other charges were started only there, and on another site its levels may differ.", "The remaining notes are on the crystal's structure and ground state.", "r²SCAN puts Cu's and Ag's filled d levels too high, so such a compound's gap is typically 0.6 to 1.1 eV too narrow, and can close."], "caution": "Some of these results are doubtful; see the notes after them.", "values": {"host_band_gap_eV": 2.24, "stable_charges": [2, 1, 0], "further_charges_may_be_stable": true, "transition_levels": [{"charges": "+2/+1", "above_valence_band_eV": 0.39, "below_conduction_band_eV": 1.85}, {"charges": "+1/0", "above_valence_band_eV": 0.42, "below_conduction_band_eV": 1.82}], "formation_energy_with_fermi_level_at_valence_band_top_eV": {"+2": 0.41, "+1": 0.8, "0": 1.23}, "formation_energy_with_fermi_level_in_mid_gap_eV": 1.23, "growth_for_these_energies": {"favours_the_defect": "most", "chemical_potentials_from_elements_at_0_K_eV": {"S": -0.51}, "in_equilibrium_with": ["elemental Ag", "solid Ag₃P₁₁ from the Materials Project"]}, "opposite_growth": {"chemical_potentials_from_elements_at_0_K_eV": {"S": 0.0}, "in_equilibrium_with": ["elemental S"], "adds_to_formation_energy_eV": 0.51}, "unpaired_electrons": {"+2": 0, "+1": 1, "0": 0}, "capture_of_a_carrier": {"charge_before": 1, "captures": "electron", "zero_phonon_line_eV": 1.82, "relaxation_energy_eV": 0.9, "mean_phonon_energy_meV": 31, "huang_rhys_factor": null, "classical_barrier_to_nonradiative_capture_eV": 0.23, "emission_peak_if_radiative_eV": 0.92, "emission_width_at_300_K_eV": 0.54}}, "structure": {"cell": {"a": 7.64, "b": 6.902, "c": 6.518}, "sites": [["Ag", "2a", 0, 0.1469, 0], ["Ag", "4b", 0.2245, 0.3006, 0.4476], ["P", "2a", 0, 0.806, 0.4711], ["S", "2a", 0, 0.0776, 0.6022], ["S", "2a", 0, 0.8084, 0.157], ["S", "4b", 0.2202, 0.6577, 0.5694]], "relaxed_in": "r²SCAN", "starting_structure": "a measured one from the Crystallography Open Database"}, "ground_state": {"method": "r²SCAN", "program": "our DFT code", "energy_above_hull_meV_per_atom": 0, "magnetic_order": "none"}, "notes_on_the_results": {"notes": ["Aligned by the mean electrostatic potential, HSE06's valence-band top lies 0.50 eV below r²SCAN's, and its conduction-band bottom 0.24 eV above r²SCAN's, whose gap is 1.51 eV with the supercell's settings. Unless it is said below, a deep level stays put while those edges move, so its depth changes by that edge's shift.", "At a charge of +2, its nearest P (at first 2.07 Å away) moves about 0.7 Å outwards, and its nearest Ag (at first 2.52 Å away) moves about 0.8 Å outwards. At a charge of +1, with one unpaired electron and 71% of the atoms' spin on one P and three S, one P atom nearby moves 1.1 Å away from the site, and then has 3 S at 2.05 Å. At a charge of 0, its nearest P (at first 2.07 Å away) moves about 0.25 Å inwards, and its nearest Ag (at first 2.52 Å away) moves about 0.7 Å outwards.", "At a charge of +1 the defect can capture an electron from the conduction-band bottom, which frees 1.82 eV. The atoms then move, by 11.5 amu^½ Å in mass-weighted distance, and give 0.90 eV to phonons, so the emission peaks at 0.92 eV. Of that relaxation, 0.07 eV is the correction for the cell's size, mostly for the ions' polarisation beyond it. The motion and its forces are only those within the cell. By the forces that set off that motion, the phonons' mean energy is 31 meV, and so the Huang–Rhys factor is 29. That makes the band 0.39 eV wide at half its height in the cold, and 0.54 eV at 300 K. The two states' parabolas cross 0.23 eV up, which is the classical barrier to capture without light. Any error in HSE06's gap passes into these energies. Stiff modes rule the phonons' mean energy, and far softer ones the atoms' motion, so that Huang–Rhys factor can't be trusted. In our tests in GaN, this method's emission peaks were 0.15 to 0.9 eV too low.", "No run was made at a negative charge, since the search stops where PBEsol shows no level of the defect's own for more electrons, so such a state isn't ruled out.", "A separate search, for the crystal's doping limits, found this defect lower, with a formation energy at the valence-band top of 2.98 eV at a charge of −1 and 4.71 eV at −2, though perhaps on another site. So a stable charge or a level may be missing or wrong here.", "The level (+2/+1) lies inside r²SCAN's own valence band, and would leave the gap if it moved with that edge to HSE06's. The level (+1/0) lies inside r²SCAN's own valence band, and would leave the gap if it moved with that edge to HSE06's. The charge +1 is stable by only 0.02 eV, which is within this method's error, so it may not be stable at all. Only the nearest neighbours are listed, so longer bonds may be left out."]}, "run_times": {"this_property": ["Our DFT code, r²SCAN single point (16 atoms, 36 k-points): 15 s on 4 vCPUs (AMD EPYC).", "Our DFT code, HSE06 single point (16 atoms, 36 k-points): 75 s on 16 vCPUs (AMD EPYC).", "Our DFT code, r²SCAN single point with band energies (16 atoms, 54 k-points, bands at 4 k-points): 18 s on 4 vCPUs (AMD EPYC).", "Our DFT code, r²SCAN DFPT Γ-point phonons, permittivity and Born charges with their ground state (16 atoms, 48 k-points, further k-points of its own for the field's response): 1.9 min on 16 vCPUs (AMD EPYC).", "pydefect, finite-size charge corrections, 9 runs: 2 to 3 s each on 4 vCPUs (Intel Xeon), summing to 20 s.", "Its runs, timed or not, include those on the perfect crystal, and any on an element, but not those behind its hull of competing phases."]}}